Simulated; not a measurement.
{"material": "amorphous SiO₂/largely crystalline HfO₂ with an oxide layer of 75% Ac and 25% Lu", "family": "dipole layers between amorphous silica and largely crystalline hafnia", "design": {"dopant": "Ac", "codopant": "Lu", "share": 25}, "added_cations_1e14_per_cm2": {"Ac": 5.44, "Lu": 1.81}, "method": "Learned potentials made this structure. NEP89 quenched the two films, and PET-MAD relaxed them, and then, with every mass set to 25 u, melted the middle of the stack at 5000 K, held it at 3200 K for 4.5 ps, cooled it to 1400 K in 9 ps and then to 100 K, and relaxed it. r²SCAN at 500 eV (PAW, Γ point, dipole correction) then relaxed it for up to 12 steps, towards 0.12 eV/Å. Atoms tagged 0 stayed where the potentials put them, and those tagged 2 moved as one body. The undoped stacks' and crystalline oxides' values were calculated beforehand in the DFT code, with the same PAW files. A threshold shift is the vacuum step of a blank, which is the same stack with a layer of HfO₂, less this stack's.", "check_against_measurements": "This method missed its check: for six elements, differences between mean shifts were 0.32 V off, where 0.25 was allowed and predicting no change gives 0.44. That supports a large change's direction, and not its size. The other quantities are unchecked. No measured shift was compared for Ac. No measured shift was compared for Lu.", "limits": "There is no silicon channel, gate metal or fixed charge, and the layer was put at the interface by hand. The potentials have no explicit long-range electrostatics. PET-MAD's energies favour large dipoles more than r²SCAN's do, so it probably exaggerates differences between layers. The slab's free faces can set its gap. The melt's height is fixed by an assumed volume for each oxide, which the added thickness mostly repeats.", "note": "This is one small glass. Its step scatters from glass to glass by 0.6 to 1.2 V, depending on the layer, so only the mean of many is a prediction. A state's shares are as the DFT code divides it among the atoms, and another division would give other shares.", "zero_of_the_shifts": "The blank only adds HfO₂ to HfO₂, which should shift nothing, yet its vacuum step lies 0.26 ± 0.05 V from that of the stack with no layer, for an unknown cause. So the zero of these shifts is unsure by about that much, and those from the blank were mostly more negative than the measured ones.", "threshold_shift_of_all_cells_V": {"mean": -0.499, "standard_error": 0.071, "cells": 128, "mean_from_the_stack_with_no_layer": -0.234}, "r2SCAN": {"vacuum_step_hafnia_less_silica_eV": -1.521, "slab_gap_eV": 4.273, "highest_filled_state_shares": {"Si": 0.01, "O": 0.94, "Hf": 0.03, "Ac": 0.01, "Lu": 0.02}, "lowest_empty_state_shares": {"Si": 0.0, "O": 0.41, "Hf": 0.57, "Ac": 0.02, "Lu": 0.0}, "threshold_shift_V": -0.172, "largest_force_left_eV_per_angstrom": 0.09, "dopants": {"Ac": {"effective_coordination_number": 5.96, "oxygen_bond_angstrom": 2.563, "share_of_its_oxygens_on_Si": 0.56, "share_of_its_oxygens_on_Hf": 0.56}, "Lu": {"effective_coordination_number": 5.77, "oxygen_bond_angstrom": 2.249, "share_of_its_oxygens_on_Si": 0.62, "share_of_its_oxygens_on_Hf": 0.54}}, "Si_O_Si_bridges": 38, "oxygens_on_one_Si": 20, "O_O_bonds": 0}, "structure_from_the_learned_potentials": {"cell_angstrom": [10.5, 10.5, 30.0], "elements": "Si O O O O O Si O O O O O Si Si O Si O O O Si O O O Si O Si Si Si O O Si Si O Si Si Si O O O Si Si O Si O O Si O O O O O Si O Si O O O O Si O Si O Si O O O O O O O O O O O O O O O Hf Hf O O O O O Hf Hf Hf Hf O O O O O O O Hf O Hf Hf O Hf O Hf Hf O O O O O Hf O O O O O O Hf O O O Hf O O Hf Hf O Hf O O Hf O Hf Hf O Hf O O O O O O Hf Hf O Ac O Ac O Ac Lu Ac O Ac O O O O O O Lu O O Ac", "tags": "11011111001111111000010010000111011000100000100000101010101000101110011111122212122121211121221121222221222111211212211212111112221221221112221111111111111111111111", "positions_angstrom": [[9.755, 2.289, 11.62], [0.532, 2.132, 12.583], [5.498, 1.942, 7.854], [9.192, 3.7, 18.873], [1.909, 1.639, 14.693], [3.622, 7.81, 10.004], [2.558, 6.74, 9.514], [9.112, 3.768, 11.638], [8.62, 5.064, 6.755], [3.021, 6.167, 8.061], [3.131, 1.237, 12.365], [7.249, 2.542, 13.547], [5.017, 8.306, 10.666], [4.717, 9.042, 15.599], [2.51, 5.943, 17.162], [8.904, 6.558, 13.836], [7.423, 5.926, 14.151], [2.45, 4.68, 5.852], [6.457, 4.384, 8.084], [3.416, 8.642, 6.316], [3.221, 0.674, 7.494], [8.181, 5.769, 9.358], [1.993, 8.897, 7.112], [6.089, 3.212, 7.032], [8.084, 8.563, 16.995], [8.752, 9.887, 7.377], [2.376, 6.126, 6.546], [6.188, 8.374, 7.867], [5.011, 3.895, 6.029], [3.93, 1.459, 9.944], [2.063, 2.204, 13.173], [4.347, 0.812, 11.387], [9.232, 0.253, 6.077], [7.191, 1.179, 12.622], [9.604, 4.65, 15.899], [0.744, 7.982, 7.638], [3.233, 3.182, 7.847], [9.786, 8.64, 7.549], [1.072, 7.521, 9.178], [7.53, 5.58, 7.871], [8.826, 3.444, 6.656], [0.48, 1.343, 7.695], [0.002, 1.269, 6.135], [3.533, 9.895, 5.285], [2.117, 5.622, 10.535], [3.462, 3.5, 6.248], [7.404, 2.807, 6.185], [4.726, 8.61, 7.249], [8.807, 0.345, 8.696], [3.287, 2.171, 5.341], [5.865, 3.138, 15.712], [3.953, 1.818, 8.396], [5.662, 7.156, 11.578], [2.821, 0.724, 5.888], [2.629, 3.69, 13.38], [9.991, 2.781, 5.728], [5.812, 1.433, 11.78], [9.069, 2.975, 8.198], [7.257, 2.604, 15.169], [6.768, 6.92, 7.449], [9.789, 1.638, 8.755], [0.836, 6.633, 6.708], [3.998, 6.635, 17.29], [7.237, 9.408, 7.203], [4.596, 9.72, 11.357], [10.434, 2.024, 10.156], [7.311, 10.387, 13.53], [3.229, 7.18, 5.635], [1.272, 0.677, 5.374], [9.036, 6.498, 12.224], [4.705, 0.103, 16.093], [6.088, 8.606, 9.459], [1.595, 7.263, 19.222], [8.979, 5.387, 20.95], [3.551, 2.104, 21.081], [10.105, 5.38, 24.665], [2.048, 5.386, 24.705], [7.616, 3.637, 22.897], [2.69, 2.013, 19.287], [0.9, 0.13, 24.285], [6.417, 10.184, 18.795], [10.143, 3.629, 22.708], [2.049, 8.879, 24.705], [1.177, 0.676, 19.503], [4.85, 5.392, 24.646], [10.067, 0.065, 20.608], [3.481, 8.884, 23.17], [10.218, 3.753, 20.577], [2.472, 5.338, 19.448], [3.797, 8.771, 20.89], [4.851, 1.891, 24.648], [3.876, 3.714, 18.966], [10.142, 7.131, 22.709], [4.891, 7.136, 22.688], [9.37, 1.916, 21.035], [3.823, 0.216, 19.156], [8.733, 5.387, 23.193], [6.382, 5.352, 20.805], [8.733, 1.887, 23.192], [0.901, 7.132, 24.287], [7.618, 7.139, 22.897], [6.141, 0.14, 24.28], [4.85, 8.889, 24.644], [2.338, 9.232, 19.426], [0.902, 3.631, 24.287], [2.362, 0.132, 22.887], [4.89, 3.635, 22.692], [1.009, 5.422, 20.85], [9.403, 7.232, 18.974], [6.751, 6.934, 18.67], [6.143, 3.638, 24.28], [1.313, 3.498, 19.305], [6.014, 1.769, 20.437], [7.29, 5.389, 24.709], [0.969, 9.034, 20.864], [2.365, 3.635, 22.89], [10.106, 8.888, 24.664], [7.796, 8.76, 19.096], [4.347, 8.183, 16.991], [2.052, 1.881, 24.704], [4.136, 6.604, 18.922], [6.143, 7.139, 24.277], [6.396, 8.647, 20.738], [2.73, 1.887, 17.235], [5.271, 6.993, 20.582], [7.812, 5.207, 19.175], [9.163, 10.37, 18.822], [3.482, 1.884, 23.173], [7.293, 1.891, 24.715], [7.614, 0.141, 22.898], [5.232, 3.615, 20.552], [7.29, 8.89, 24.71], [3.481, 5.386, 23.172], [5.306, 10.39, 20.557], [2.362, 7.134, 22.885], [8.732, 8.89, 23.191], [8.945, 8.85, 20.999], [9.984, 10.255, 15.83], [3.746, 5.377, 21.042], [4.889, 0.137, 22.691], [10.11, 1.881, 24.661], [10.141, 0.128, 22.706], [0.003, 7.202, 20.638], [8.123, 9.718, 15.261], [3.356, 8.96, 14.75], [2.969, 3.851, 15.717], [1.684, 9.4, 17.503], [10.312, 5.427, 10.418], [4.977, 5.735, 16.395], [6.912, 5.274, 11.821], [2.529, 0.068, 15.895], [10.096, 1.659, 17.304], [8.702, 5.628, 16.871], [5.704, 1.67, 17.692], [7.598, 1.182, 15.989], [10.011, 5.591, 14.601], [8.654, 3.368, 15.571], [8.54, 1.227, 11.715], [9.07, 7.986, 14.556], [6.191, 8.536, 15.17], [6.866, 6.754, 16.248], [0.466, 3.995, 16.425], [6.486, 3.818, 18.826], [0.084, 7.762, 16.874]]}, "structure_after_r2SCAN": {"cell_angstrom": [10.5, 10.5, 30.0], "elements": "Si O O O O O Si O O O O O Si Si O Si O O O Si O O O Si O Si Si Si O O Si Si O Si Si Si O O O Si Si O Si O O Si O O O O O Si O Si O O O O Si O Si O Si O O O O O O O O O O O O O O O Hf Hf O O O O O Hf Hf Hf Hf O O O O O O O Hf O Hf Hf O Hf O Hf Hf O O O O O Hf O O O O O O Hf O O O Hf O O Hf Hf O Hf O O Hf O Hf Hf O Hf O O O O O O Hf Hf O Ac O Ac O Ac Lu Ac O Ac O O O O O O Lu O O Ac", "tags": "11011111001111111000010010000111011000100000100000101010101000101110011111122212122121211121221121222221222111211212211212111112221221221112221111111111111111111111", "positions_angstrom": [[9.767, 2.39, 11.662], [0.613, 2.33, 12.551], [5.498, 1.942, 7.854], [8.752, 3.706, 19.17], [1.868, 1.614, 14.683], [3.58, 7.773, 10.014], [2.516, 6.698, 9.517], [9.076, 3.846, 11.63], [8.62, 5.064, 6.755], [3.021, 6.167, 8.061], [3.179, 1.322, 12.372], [6.992, 2.555, 13.732], [4.971, 8.297, 10.662], [4.3, 9.122, 15.883], [2.109, 5.914, 17.372], [8.506, 6.627, 14.156], [7.004, 6.06, 14.461], [2.45, 4.68, 5.852], [6.457, 4.384, 8.084], [3.416, 8.642, 6.316], [3.221, 0.674, 7.494], [8.216, 5.811, 9.328], [1.993, 8.897, 7.112], [6.089, 3.212, 7.032], [7.72, 8.57, 17.258], [8.752, 9.887, 7.377], [2.376, 6.126, 6.546], [6.188, 8.374, 7.867], [5.011, 3.895, 6.029], [3.971, 1.474, 9.948], [2.115, 2.267, 13.219], [4.368, 0.822, 11.398], [9.232, 0.253, 6.077], [7.163, 1.206, 12.776], [9.091, 4.68, 16.244], [0.744, 7.982, 7.638], [3.233, 3.182, 7.847], [9.786, 8.64, 7.549], [1.065, 7.539, 9.177], [7.53, 5.58, 7.871], [8.826, 3.444, 6.656], [0.48, 1.343, 7.695], [0.002, 1.269, 6.135], [3.533, 9.895, 5.285], [2.025, 5.587, 10.518], [3.462, 3.5, 6.248], [7.404, 2.807, 6.185], [4.726, 8.61, 7.249], [8.807, 0.345, 8.696], [3.287, 2.171, 5.341], [5.407, 3.006, 15.847], [3.953, 1.818, 8.396], [5.589, 7.149, 11.593], [2.821, 0.724, 5.888], [2.712, 3.719, 13.565], [9.991, 2.781, 5.728], [5.86, 1.384, 11.801], [9.069, 2.975, 8.198], [6.854, 2.573, 15.359], [6.768, 6.92, 7.449], [9.789, 1.638, 8.755], [0.836, 6.633, 6.708], [3.606, 6.556, 17.534], [7.237, 9.408, 7.203], [4.544, 9.719, 11.349], [10.351, 1.947, 10.203], [7.259, 10.427, 13.709], [3.229, 7.18, 5.635], [1.272, 0.677, 5.374], [8.71, 6.503, 12.566], [4.105, 0.124, 16.477], [6.048, 8.603, 9.458], [1.136, 7.169, 19.505], [8.54, 5.344, 21.248], [3.114, 2.042, 21.339], [9.693, 5.321, 24.934], [1.636, 5.327, 24.974], [7.204, 3.578, 23.166], [2.266, 1.922, 19.501], [0.488, 0.071, 24.554], [5.993, 10.132, 19.087], [9.73, 3.57, 22.977], [1.637, 8.82, 24.974], [0.79, 0.572, 19.826], [4.437, 5.333, 24.915], [9.66, -0.0, 20.879], [3.068, 8.825, 23.439], [9.773, 3.707, 20.865], [2.022, 5.264, 19.704], [3.379, 8.719, 21.162], [4.439, 1.832, 24.917], [3.439, 3.599, 19.147], [9.73, 7.072, 22.978], [4.479, 7.077, 22.957], [8.958, 1.855, 21.315], [3.411, 0.168, 19.398], [8.321, 5.328, 23.462], [5.937, 5.317, 21.08], [8.32, 1.828, 23.461], [0.488, 7.073, 24.556], [7.206, 7.08, 23.166], [5.729, 0.081, 24.549], [4.438, 8.83, 24.913], [1.918, 9.167, 19.688], [0.489, 3.572, 24.556], [1.95, 0.073, 23.156], [4.478, 3.576, 22.961], [0.576, 5.354, 21.123], [8.93, 7.142, 19.274], [6.283, 6.95, 18.986], [5.73, 3.579, 24.548], [0.873, 3.392, 19.649], [5.595, 1.734, 20.712], [6.878, 5.33, 24.978], [0.537, 8.945, 21.133], [1.952, 3.576, 23.159], [9.693, 8.829, 24.933], [7.393, 8.739, 19.375], [4.156, 8.043, 17.168], [1.639, 1.822, 24.973], [3.673, 6.581, 19.176], [5.73, 7.08, 24.546], [5.973, 8.624, 21.045], [1.877, 1.787, 17.456], [4.86, 6.974, 20.818], [7.375, 5.21, 19.44], [8.765, 10.314, 19.112], [3.069, 1.825, 23.442], [6.88, 1.832, 24.984], [7.202, 0.082, 23.167], [4.79, 3.576, 20.789], [6.877, 8.832, 24.979], [3.068, 5.328, 23.441], [4.871, 10.358, 20.82], [1.949, 7.075, 23.154], [8.32, 8.831, 23.46], [8.518, 8.795, 21.286], [9.77, 10.295, 16.086], [3.307, 5.295, 21.279], [4.477, 0.078, 22.96], [9.697, 1.822, 24.93], [9.728, 0.069, 22.974], [-0.432, 7.131, 20.909], [7.872, 9.768, 15.52], [2.961, 8.923, 15.022], [2.727, 3.755, 15.939], [1.379, 9.227, 17.772], [10.157, 5.793, 10.701], [4.605, 5.599, 16.714], [6.672, 5.2, 12.064], [1.896, 0.003, 16.028], [9.762, 1.768, 17.645], [8.137, 5.622, 17.205], [5.391, 1.619, 17.957], [7.233, 1.178, 16.205], [9.561, 5.669, 15.008], [8.171, 3.417, 15.826], [8.577, 1.333, 12.0], [8.771, 8.066, 14.809], [5.828, 8.774, 15.429], [6.364, 6.886, 16.518], [-0.045, 4.054, 16.795], [6.045, 3.803, 19.097], [-0.315, 7.658, 17.173]]}, "run_times": ["melt and quench of 2 cells with the learned potential PET-MAD, 64 runs (164 atoms): 3,224 to 7,169 s each on 4 vCPUs (AMD EPYC, Intel Xeon).", "r²SCAN relaxation, 128 runs (164 atoms): 343 to 2,541 s each on 16 vCPUs (AMD EPYC, Intel Xeon).", "HSE06 single point, 4 runs (164 atoms): 760 to 2,092 s each on 16 vCPUs (AMD EPYC, Intel Xeon)."]}